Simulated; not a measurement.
{"formula": "MgZr5In3", "space_group": "P6_3/mcm", "property": "Bader charges", "method": {"name": "r²SCAN, with Bader's analysis of the density", "program": "our DFT code", "known_error": "In our tests on over 100 crystals, our DFT code's and VASP's mean charges of an element differed by 0.01 e in the median, and by about 0.3 e at most, in perchlorates, where our DFT code's match a calculation with all the electrons."}, "notes": ["Sites are numbered by element in the order of the structure's list, and are given only where an element's atoms differ by 0.05 e or more.", "A Bader charge is not an oxidation state: in a salt it's usually smaller, and in an alloy it also counts how the atoms share the space.", "Our own script averages the atoms' charges, and gives any maximum of the density on a bond between two like atoms of a non-metal or metalloid to those atoms.", "Electrons between the atoms, as in an electride, count as an atom's unless the density has a maximum there."], "caution": "Some of these results are doubtful; see the notes after them.", "values": {"mean_charges_e": {"Mg": null, "Zr": 0.8, "In": -1.72}, "charges_of_unlike_sites_e": {"Zr1": 0.71, "Zr2": 0.87}, "mean_basin_volumes_Å3": {"Mg": 8.5, "Zr": 19.3, "In": 31.1}, "electrons_outside_the_atoms_per_formula_unit": null}, "structure": {"cell": {"a": 8.754, "c": 6.017}, "sites": [["Mg", "2b", 0, 0, 0], ["Zr", "4d", "1/3", "2/3", 0], ["Zr", "6g", 0.3223, 0, 0.25], ["In", "6g", 0.6542, 0, 0.25]], "relaxed_in": "r²SCAN", "starting_structure": "a calculated one from the Alexandria database"}, "ground_state": {"method": "r²SCAN", "program": "our DFT code", "energy_above_hull_meV_per_atom": 8, "magnetic_order": "none"}, "notes_on_the_results": {"notes": ["The density has maxima away from the nuclei, whose 0.16 electrons per formula unit belong to no atom.", "Some are so faint that a small change of the density could remove them. Mg has +1.29 e with them and about +1.14 without, so its charge is not settled."]}, "run_times": {"this_property": ["Our DFT code, r²SCAN single point with Bader charges (18 atoms, 288 k-points): 27 s on 16 vCPUs (Intel Xeon)."]}}